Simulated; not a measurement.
{"formula": "Mg2RhPt", "space_group": "P4/mmm", "property": "orbital make-up of the electronic states", "method": {"name": "r²SCAN, with Löwdin's projections of the states", "program": "our DFT code", "known_error": "In our tests on 61 crystals, our DFT code and VASP agreed within 0.05 eV on a centre and 1 point on a share nine times in ten, but another choice of orbitals often changes a share by 10 to 60% of itself, and typically moves a centre by 0.1 eV, or by 0.3 for an early metal's d and 0.7 for a metal's p."}, "notes": ["Our DFT code projects the states on free atoms' orbitals, made orthogonal by Löwdin's method, and our own script averages over energy, so counts and shares are approximate.", "A shell's centre is the mean energy of the middle 80% of its filled states, over all its element's atoms, and its marks are the means around their 10% and 90% points. Its count includes its share of the bonds, so a formally empty shell has one too.", "Energies are from the Fermi level, and states are counted down to −12 eV. A shell may have gaps between its marks, so its centre is a mean and needn't be a level. Weight in a distant band can pull a mark far out, and the centre too.", "Densities of states are of both spins, and are converged to about 5%, except beside narrow peaks and in dips. Those at the Fermi level are averaged over about 0.1 eV, so beside a steep edge they take in its tail.", "These states are calculated without spin–orbit coupling, which would split Pt 5d."], "caution": "Some of these results are doubtful; see the notes after them.", "values": {"filled_shells": {"Rh 4d": {"electrons_per_atom": 8.9, "centre_eV": -1.77, "lower_mark_eV": -3.4, "upper_mark_eV": -0.7}, "Pt 5d": {"electrons_per_atom": 9.4, "centre_eV": -3.15, "lower_mark_eV": -4.6, "upper_mark_eV": -1.5}}, "states_at_the_fermi_level_per_eV_per_atom": 0.31, "mean_states_per_eV_per_atom_in_ranges_from_the_fermi_level": {"−1.5 to 0 eV": 0.93, "−0.3 to 0 eV": 0.37, "0 to 0.3 eV": 0.27, "0 to 1.5 eV": 0.25}, "shares_at_the_fermi_level_percent": {"Rh 4d": 38, "Pt 5d": 18, "the rest": 45}, "states_at_the_fermi_level_per_eV_per_atom_of_its_element": {"Rh 4d": 0.47, "Pt 5d": 0.22}}, "structure": {"cell": {"a": 3.115, "c": 6.189}, "sites": [["Mg", "2g", 0, 0, 0.2433], ["Rh", "1c", 0.5, 0.5, 0], ["Pt", "1d", 0.5, 0.5, 0.5]], "relaxed_in": "r²SCAN", "starting_structure": "a calculated one from the Open Quantum Materials Database"}, "ground_state": {"method": "r²SCAN", "program": "our DFT code", "energy_above_hull_meV_per_atom": 28, "magnetic_order": "none"}, "notes_on_the_results": {"notes": ["Within 1.5 eV of the Fermi level the density of states, per eV and atom and averaged over about 0.1 eV, is highest (1.52) at −1.00 eV. Within 1.5 eV of the Fermi level it is lowest (0.19) at +0.70 eV.", "The rest of the states lies in shells that aren't named, such as most elements' outer s, or in no orbital, as between the atoms. At the Fermi level it is so large that the named shells are a poor description. Most metals' empty p shells aren't projected on, so their neighbours' counts and shares take in part of that weight.", "The remaining notes are on the crystal's structure and ground state.", "The crystal lies 28 meV per atom above another structure of this formula, one from the Materials Project in space group Fm-3m."]}, "run_times": {"this_property": ["Our DFT code, r²SCAN single point with density of states (4 atoms, 726 k-points, 4,851-point k-mesh for the density of states): 28 s on 4 vCPUs (Intel Xeon)."]}}